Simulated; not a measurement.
{"formula": "C13H7CdNO5", "space_group": "P-1", "property": "one free layer's structure and bands, and the energy to peel it off the crystal", "method": {"name": "r²SCAN+rVV10, with HSE06 for the gap that is marked so", "program": "dft", "known_error": "In our tests its exfoliation energies lay within the wide scatter of measurements for three crystals and 35% under the one measurement for a fourth, the gaps of 11 monolayers were on average a fifth narrower than tunnelling spectra give on a substrate (which itself narrows them), and the ionisation energies of three dichalcogenides were within 0.15 eV of the usual values on a substrate, so that with the narrow gaps their affinities came out 0.4 to 0.6 eV too large, while wide-gap BN's ionisation energy was 1.5 eV too small. Those tests were all without HSE06."}, "notes": ["Energies are for each Å² that the layer has in the crystal.", "Here k is in the reciprocal vectors of the layer's cell.", "The layer's values leave out spin–orbit coupling.", "The shortest contact between the crystal's layers is H–O.", "The layer was relaxed with about 14 Å of vacuum between its images, keeping its symmetry, and wasn't tested for distortions or unstable vibrations. Its cell is converged to about 0.3% by its stress, with any steps made between relaxations in fixed cells.", "The space group and the ground state are the bulk crystal's, as are the sizes of the errors in the later notes, though their warnings about the method hold for the layer too.", "The remaining notes are on the crystal's structure and ground state.", "The gap in r²SCAN+rVV10 is typically 20 to 30% too narrow, by our tests."], "caution": "Some of these results are doubtful; see the notes after them.", "structure": {"free_layer": {"layer_group_in_its_standard_setting": "p-1", "cell": {"a": 7.436, "b": 10.729, "gamma": 98.69}, "columns": ["element", "x", "y", "height_Å"], "atoms": [["N", 0.9113, 0.9271, -2.229], ["N", 0.0887, 0.0729, 2.229], ["H", 0.2972, 0.8978, -3.854], ["H", 0.0685, 0.0419, -3.592], ["H", 0.5443, 0.9034, -1.884], ["H", 0.0418, 0.1678, -1.871], ["H", 0.375, 0.0786, -1.405], ["H", 0.9675, 0.6388, -1.198], ["H", 0.7578, 0.7932, -1.004], ["H", 0.2422, 0.2068, 1.004], ["H", 0.0325, 0.3612, 1.198], ["H", 0.625, 0.9214, 1.405], ["H", 0.9582, 0.8322, 1.871], ["H", 0.4557, 0.0966, 1.884], ["H", 0.9315, 0.9581, 3.592], ["H", 0.7028, 0.1022, 3.854], ["Cd", 0.31, 0.5256, -1.179], ["Cd", 0.69, 0.4744, 1.179], ["C", 0.1826, 0.8739, -3.187], ["C", 0.0584, 0.9537, -3.055], ["C", 0.1661, 0.7594, -2.431], ["C", 0.8046, 0.0242, -1.937], ["C", 0.8952, 0.1462, -1.797], ["C", 0.6165, 0.9987, -1.781], ["C", 0.0003, 0.7293, -1.697], ["C", 0.8806, 0.8129, -1.598], ["C", 0.8, 0.2452, -1.538], ["C", 0.5217, 0.0981, -1.51], ["C", 0.6109, 0.2218, -1.402], ["C", 0.9075, 0.3743, -1.364], ["C", 0.5045, 0.329, -1.21], ["C", 0.4955, 0.671, 1.21], ["C", 0.0925, 0.6257, 1.364], ["C", 0.3891, 0.7782, 1.402], ["C", 0.4783, 0.9019, 1.51], ["C", 0.2, 0.7548, 1.538], ["C", 0.1194, 0.1871, 1.598], ["C", 0.9997, 0.2707, 1.697], ["C", 0.3835, 0.0013, 1.781], ["C", 0.1048, 0.8538, 1.797], ["C", 0.1954, 0.9758, 1.937], ["C", 0.8338, 0.2406, 2.431], ["C", 0.9416, 0.0463, 3.055], ["C", 0.8174, 0.1261, 3.187], ["O", 0.2929, 0.6926, -2.437], ["O", 0.4704, 0.3893, -2.222], ["O", 0.0672, 0.3893, -1.807], ["O", 0.8323, 0.4571, -0.788], ["O", 0.45, 0.3518, -0.038], ["O", 0.55, 0.6482, 0.038], ["O", 0.1677, 0.5429, 0.788], ["O", 0.9328, 0.6107, 1.807], ["O", 0.5296, 0.6107, 2.222], ["O", 0.707, 0.3074, 2.437]], "relaxed_in": "r²SCAN+rVV10"}, "bulk_crystal": {"cell": {"a": 7.448, "b": 8.368, "c": 8.94, "alpha": 83.48, "beta": 77.83, "gamma": 82.14}, "sites": [["N", "2i", 0.0247, 0.2159, 0.0774], ["H", "2i", 0.0669, 0.4349, 0.7364], ["H", "2i", 0.1073, 0.0203, 0.7188], ["H", "2i", 0.2102, 0.7826, 0.7469], ["H", "2i", 0.2465, 0.2426, 0.8932], ["H", "2i", 0.3915, 0.1938, 0.0765], ["H", "2i", 0.4095, 0.6007, 0.8966], ["H", "2i", 0.4381, 0.0068, 0.7678], ["Cd", "2i", 0.313, 0.4273, 0.4152], ["C", "2i", 0.0003, 0.6159, 0.1525], ["C", "2i", 0.0303, 0.7494, 0.4619], ["C", "2i", 0.0393, 0.9862, 0.2683], ["C", "2i", 0.1012, 0.2795, 0.9344], ["C", "2i", 0.1297, 0.1005, 0.1661], ["C", "2i", 0.1357, 0.8728, 0.3575], ["C", "2i", 0.1577, 0.7387, 0.8642], ["C", "2i", 0.1925, 0.5709, 0.0978], ["C", "2i", 0.2663, 0.6375, 0.9472], ["C", "2i", 0.3195, 0.1021, 0.1516], ["C", "2i", 0.3259, 0.8732, 0.3433], ["C", "2i", 0.4156, 0.9884, 0.2399], ["C", "2i", 0.4392, 0.7549, 0.4352], ["O", "2i", 0.1192, 0.6314, 0.5266], ["O", "2i", 0.1428, 0.2289, 0.5219], ["O", "2i", 0.2947, 0.4726, 0.173], ["O", "2i", 0.4501, 0.7842, 0.5668], ["O", "2i", 0.4709, 0.3683, 0.6297]], "relaxed_in": "r²SCAN+rVV10", "starting_structure": "a measured one from the Crystallography Open Database"}}, "values": {"exfoliation_energy_meV_per_Å2": 19.5, "exfoliation_energy_meV_per_atom": 31, "layer_band_gap_eV": 3.43, "layer_gap_is_direct": true, "layer_valence_top_at": "k = (0, 0.5)", "layer_conduction_bottom_at": "k = (0, 0.5)", "layer_band_gap_hse06_eV": 4.24, "layer_ionisation_energy_eV": 6.22, "layer_electron_affinity_eV": 2.8, "layer_magnetic_order": "none", "layer_thickness_between_outermost_nuclei_Å": 7.71, "layer_strain_when_freed_percent": {"least": -9.3, "greatest": 1.5}, "layer_spacing_in_the_crystal_Å": 6.27, "shortest_contact_between_layers_Å": 2.14}, "ground_state": {"method": "r²SCAN+rVV10", "program": "dft", "energy_above_hull_meV_per_atom": 214, "magnetic_order": "none"}, "notes_on_the_results": {"notes": ["The layer changes its shape when it's freed, with atoms moving by up to 0.8 Å.", "Where the edges lie is less sure than the gap, since other valleys may come close.", "In HSE06, by the DFT code, at the same positions and without spin–orbit coupling, the layer's gap is 4.24 eV, direct or nearly so. The crystal's gap in HSE06 is 3.97 eV."]}, "run_times": {"this_property": ["r²SCAN+rVV10 single point, 11 runs (54 atoms): from 9 s to 13 s (both of those: 30 k-points) on 16 vCPUs, summing to 2.1 min.", "r²SCAN+rVV10 relaxation in a fixed cell, 13 runs (54 atoms): from 25 s (30 k-points, 8 steps) to 45 s (6 k-points, cell with vacuum, 12 steps) on 16 vCPUs (AMD EPYC), summing to 7.8 min.", "r²SCAN+rVV10 single point with band energies, 2 runs (54 atoms, 9 k-points, cell with vacuum): 21 s (bands at 14 k-points) and 42 s (bands at 41 k-points) on 16 vCPUs (AMD EPYC).", "HSE06 single point with band energies (54 atoms, 4 k-points, bands at 1 k-point, cell with vacuum): 38 s on 32 vCPUs (AMD EPYC).", "HSE06 single point with band energies (54 atoms, 12 k-points, bands at 3 k-points): 29 s on 16 vCPUs (AMD EPYC).", "Together these used 3.4 vCPU-hours."]}}